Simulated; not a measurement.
{"formula": "RhCu2Au", "space_group": "P4/mmm", "property": "optical response and colour of a metal", "method": {"name": "r²SCAN", "program": "dft", "known_error": "In our tests on 21 metals, its reflectance near 633 nm missed the measured one by 4 percentage points in the median, but by 19 to 28 in copper, TiN and AuAl₂, and in an earlier test by 38 in VN."}, "notes": ["The spectrum is that of independent particles, without local fields or spin–orbit coupling. The free electrons' damping isn't calculated, but taken as 0.1 eV. The transitions between bands are smeared by 0.1 eV, and their lifetimes, which would smooth peaks and dips, are left out.", "A reflectance is a flat surface's at normal incidence, and the colour is that of its mirror reflection in daylight. They and ε are means over polarisations. The film is free-standing and has that mean ε, and the sunlight is AM1.5G. The sphere is far smaller than the wavelength, and a value for a range is a mean over photon energy.", "r²SCAN puts the filled d bands of Cu and Au too high, so any transitions from them begin too low, in a true metal by some tenths of an eV. These are the figures of the magnetic order that is given, and can change much with that order. The plasma energy and colour can be far off if the moments are false.", "The lowest plasmon is taken as the first energy at which ε₁ rises through zero with an ε₂ under 2, or under 5 if that zero is sharp.", "The remaining notes are on the crystal's structure and ground state.", "The magnetic orders were compared without spin–orbit coupling, which is strong on Rh, and can change which is lowest.", "r²SCAN can give a metal moments that are too large, or that the real one lacks, and can choose the wrong order."], "caution": "The crystal's structure or ground state is in some doubt; see the notes after the results.", "structure": {"cell": {"a": 2.766, "c": 7.144}, "sites": [["Rh", "1a", 0, 0, 0], ["Cu", "2h", 0.5, 0.5, 0.238], ["Au", "1b", 0, 0, 0.5]], "relaxed_in": "r²SCAN", "starting_structure": "a calculated one from the Alexandria database"}, "values": {"unscreened_plasma_energy_of_free_electrons_eV": 4.89, "least_unscreened_plasma_energy_over_polarisations_eV": 4.18, "polarisation_of_plasmon_and_onset": "across c", "lowest_plasmon_eV": null, "interband_onset_eV": null, "reflectance_percent": {"450 nm": 61, "550 nm": 64, "633 nm": 65, "650 nm": 66}, "permittivity_at_633_nm": {"ε1": -10, "ε2": 20}, "interband_ε2": {"0.5 eV": 129, "0.75 eV": 66, "1 eV": 59, "1.25 eV": 33, "1.5 eV": 23, "2 eV": 19, "3 eV": 11, "5 eV": 5.2}, "plasmonic_quality_−ε1/ε2_at_633_nm": 0.51, "colour_CIELAB": {"L*": 84, "a*": -1, "b*": 2, "C*": 3}, "sunlight_absorbed_by_an_opaque_piece_percent": 30, "daylight_through_a_10_nm_film_percent": 21, "width_of_hyperbolic_range_eV": 0.0, "absorption_of_a_small_sphere_in_water_um2_per_um3": {"400 to 700 nm": 16, "700 to 1350 nm": 3.7}, "mean_interband_ε2_from_800_to_2500_nm": 56}, "ground_state": {"method": "r²SCAN", "program": "dft", "energy_above_hull_meV_per_atom": 74, "magnetic_order": "antiferromagnetic", "kind_of_order_is_decided_in_this_method": false}, "notes_on_the_results": {"notes": ["The free electrons' plasma energy is 4.89 eV (5.2 across c and 4.2 along c). The plasmon is given for light polarised across c, where the crystal conducts best. That polarisation's ε₁ first rises through zero at 7.94 eV, but with an ε₂ of 3.1 that is too damped to count as a plasmon. With such a loss a zero counts only if its width is under a fifth of its energy, and this one's width is 7.02 eV. That polarisation has no plasmon up to 24 eV.", "For light polarised across c, the ε₂ of the transitions between bands is already over 1 at 0.3 eV, the lowest energy that is looked at, so no onset is given.", "At 633 nm, depending on the polarisation, it reflects 64% across c and 67% along c, a contrast of 3 points.", "The absorption of a small sphere of it in water has no strong, clear peak between 0.5 and 5 eV, but rises to 94 μm² per μm³ by 5 eV. The sphere's plasmon needs ε₁ near −3.5 and a small ε₂.", "From 6.82 eV to 7.93 eV, ε₁ is negative for one polarisation and positive for another. But to count as hyperbolic it has to be larger in size than ε₂ in both, and no such range is 0.05 eV wide. Within that stretch it comes nearest at 7.39 eV, where ε is −0.41 + 3.4i across c and 0.38 + 3.3i along c.", "The remaining notes are on the crystal's structure and ground state.", "The magnetic order is undecided, since the lowest states are too close to rank with confidence."]}, "run_times": {"this_property": ["r²SCAN single point with independent-particle optics (8 atoms, 2,312 k-points, 1,156-point k-mesh for the optics, 122 bands, k·p interpolation between the k-points, spin-polarised): 4.7 min on 16 vCPUs (Intel Xeon)."]}}